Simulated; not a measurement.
{"formula": "La3ZnGa", "space_group": "Cmcm", "property": "electric field gradients and quadrupole couplings", "method": {"name": "r²SCAN", "program": "dft", "known_error": "In our tests on 74 crystals, none a known magnet or with a U, 83 quadrupole couplings lay typically 10% from the measured ones, but small ones can be far off, and in four salts with nearly degenerate d orbitals Fe's Mössbauer splittings were mostly 1.6 to 3 times too large."}, "notes": ["The gradients are for atoms at rest. Vzz is the tensor's principal value of largest size. A coupling is the size of eQVzz/h, for the isotope's tabulated quadrupole moment Q (Stone, IAEA, INDC(NDS)-0833, 2021). A site's number counts its element's sites in the structure's order.", "At La1, La2, La3 and Zn, a coarser mesh of k-points may change the gradient by up to a quarter, or by 0.04 × 10²¹ V/m² where it is small.", "The gradients are those of the magnetic state, whose order, uneven filling of the orbitals or slight distortion can give a site a gradient or an asymmetry that the structure's symmetry forbids. Where it makes a site's atoms differ, the largest is given. An NQR line leaves out the hyperfine field of that order, which would split it.", "The remaining notes are on the crystal's structure and ground state.", "r²SCAN can give a metal moments that are too large, or that the real one lacks, and can choose the wrong order."], "structure": {"cell": {"a": 5.419, "b": 19.719, "c": 5.411}, "sites": [["La", "4c", 0, 0.0671, 0.25], ["La", "4c", 0, 0.2493, 0.25], ["La", "4c", 0, 0.4316, 0.25], ["Zn", "4c", 0, 0.6545, 0.25], ["Ga", "4c", 0, 0.8435, 0.25]], "relaxed_in": "r²SCAN", "starting_structure": "a calculated one from the Alexandria database"}, "values": {"sites": {"La1": {"Vzz_1e21_V_per_m2": 5.61, "asymmetry": 0.41, "isotope": "139La", "quadrupole_coupling_size_MHz": 28.0, "highest_NQR_line_MHz": 5.89}, "La2": {"Vzz_1e21_V_per_m2": 6.75, "asymmetry": 0.0, "isotope": "139La", "quadrupole_coupling_size_MHz": 33.6, "highest_NQR_line_MHz": 7.21}, "La3": {"Vzz_1e21_V_per_m2": 4.39, "asymmetry": 0.6, "isotope": "139La", "quadrupole_coupling_size_MHz": 21.9, "highest_NQR_line_MHz": 4.51}, "Zn": {"Vzz_1e21_V_per_m2": -0.66, "asymmetry": 0.05, "isotope": "67Zn", "quadrupole_coupling_size_MHz": 1.95, "highest_NQR_line_MHz": 0.586}, "Ga": {"Vzz_1e21_V_per_m2": -0.61, "asymmetry": 0.25, "Vzz_axis": "along b", "isotope": "69Ga", "quadrupole_coupling_size_MHz": 2.52, "highest_NQR_line_MHz": 1.27}}}, "ground_state": {"method": "r²SCAN", "program": "dft", "energy_above_hull_meV_per_atom": 40, "magnetic_order": "ferromagnetic"}, "notes_on_the_results": {"notes": ["By Löwdin's projections, Ga's p orbital along the axis of Vzz holds 0.82 electrons, and the two across it 0.78 each on average. These counts move charge from anions to cations, so they compare only between sites with like neighbours, and to about 0.03 electron. In our tests an imbalance of under 0.2 electron followed the gradient poorly."]}, "run_times": {"this_property": ["r²SCAN single point with electric field gradients, 2 runs (10 atoms, spin-polarised): 79 s (720 k-points) and 2.4 min (1,350 k-points) on 16 vCPUs (AMD EPYC).", "r²SCAN single point (10 atoms, 336 k-points, spin-polarised): 42 s on 16 vCPUs (AMD EPYC).", "Together these used 70 vCPU-minutes."]}}